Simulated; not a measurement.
{"formula": "Sc4CoRh2", "space_group": "R-3m", "property": "magnetic ground state among collinear orders", "method": {"name": "r²SCAN", "program": "dft", "known_error": "On metals of V to Ni other than oxides and halides in our tests, it told rightly whether a magnet has a net moment or is an antiferromagnet in 82 of 96, made strong magnets' net moments 14% too large on average, and gave moments to 13 of 22 that have no magnetic order. Its competing phases and elements may have used any of our builds. Put on one zero, their energies agreed within 0.13 meV per atom in nine of ten, but about one magnetic run in fifty ended in another state."}, "notes": ["The moments are spins alone, and a site's is that within a sphere whose radius is about 0.4 of its atom's shortest bond.", "r²SCAN puts the magnetic metals Cr, Fe and Co too low in energy beside many of their compounds, so one that has been made can seem unstable, most of all where that element is among its competing phases.", "Plain r²SCAN's moments in the antiferromagnetic metals that we tested were about right where the measured ones are large, but 1 to 2 μB too high where those are about 2 μB or less. Plain r²SCAN also gives moments, small or large, to many metals that have no magnetic order."], "caution": "Some of these results are doubtful; see the notes after them.", "structure": {"cell": {"a": 4.497, "c": 21.92}, "sites": [["Sc", "6c", 0, 0, 0.1252], ["Sc", "6c", 0, 0, 0.3761], ["Co", "3a", 0, 0, 0], ["Rh", "6c", 0, 0, 0.2523]], "relaxed_in": "r²SCAN", "starting_structure": "a calculated one from the Alexandria database"}, "values": {"magnetic_order": "antiferromagnetic", "kind_of_order_is_decided_in_this_method": true, "net_moment_μB_per_formula_unit": 0.0, "site_moments_μB": {"Co": [1.12, -1.12], "Rh": [0.06, -0.06]}, "list_of_orders": [{"order": "the ground state's order (spins opposed in 2/3 of the Co–Co pairs at 4.51 Å and 2/3 at 7.73 Å)", "energy_meV_per_magnetic_atom": -10.6}, {"order": "spins opposed in 2/3 of the Co–Co pairs at 4.51 Å and 1/3 at 7.73 Å", "energy_meV_per_magnetic_atom": -5.9}, {"order": "spins opposed in none of the Co–Co pairs at 4.51 Å and all at 7.73 Å", "energy_meV_per_magnetic_atom": -3.4}, {"order": "parallel spins on Co", "energy_meV_per_magnetic_atom": 0}]}, "ground_state": {"method": "r²SCAN", "program": "dft", "energy_above_hull_meV_per_atom": 74}, "notes_on_the_results": {"notes": ["By their coarse meshes of k-points, the list's energies can be several meV off.", "Spins are opposed in 2/3 of the Co–Co pairs at 4.50 Å. The spins form alternating (012) layers, 3.7 Å apart.", "This is the lowest state found from five collinear starts. The list's distances and energies, per Co, are from rougher runs with fewer k-points, on the structure relaxed from parallel spins. With the two compared states relaxed and with the full k-points, this state lies 16.9 meV per Co below the state whose large Co spins are parallel. The list leaves out the state without moments, which lies at +49.", "In its magnetic order, a distortion strains the crystal by up to 0.5%, which is averaged out in the structure that is given."]}}